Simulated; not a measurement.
{"formula": "TlHoS2", "space_group": "R-3m", "property": "relaxed structure and formation energy", "method": {"name": "r²SCAN+rVV10", "program": "our DFT code", "known_error": "On compounds with a large volume per atom in our tests, it missed measured formation enthalpies by 0.06 eV per atom and volumes by 1.7% on average. Its competing phases and elements may have used one too. Put on one zero, their energies agreed within 0.13 meV per atom in nine of ten, but about one magnetic run in fifty ended in another state."}, "notes": ["A learned potential took the relaxation's first steps, and DFT finished it. No distortion of lower symmetry was looked for, except any that an order of spins or orbitals brings, so the crystal may be unstable against one.", "The values with spin–orbit coupling rest on a further run, with no atom moved. All the others leave it out. In our tests on six compounds, our DFT code and VASP differed by 0.01 eV per atom on average in the coupling's effect on the formation energy.", "The hull is built from a list of measured and predicted phases of these elements, in the same method. Most of those were relaxed by a learned potential and then loosely by DFT, which in a few left the potential's cell as it was.", "Our list of phases has no other structure of this formula, so none was compared.", "Ho is calculated as trivalent, with its 4f electrons held in the core, so their moment and levels are left out. Its PAW file is pslibrary's, regenerated with an added f projector that was set by agreement with VASP.", "The gap in r²SCAN+rVV10 is typically 20 to 30% too narrow, by our tests.", "With spin–orbit coupling a gap in r²SCAN+rVV10 is usually too narrow, so it needn't be nearer the real one than the gap without.", "Its values with spin–orbit coupling are our DFT code's without it, plus the changes that VASP finds in r²SCAN, since our DFT code can't add it with our PAW files that hold 4f electrons in the core."], "structure": {"cell": {"a": 3.963, "c": 22.383}, "sites": [["Tl", "3a", 0, 0, 0], ["Ho", "3b", 0, 0, 0.5], ["S", "6c", 0, 0, 0.233]], "relaxed_in": "r²SCAN+rVV10", "before_relaxation": {"source": "a calculated one from the Materials Project", "space_group": "R-3m", "cell": {"a": 3.992, "c": 22.49}, "sites": [["Tl", "3a", 0, 0, 0], ["Ho", "3b", 0, 0, 0.5], ["S", "6c", 0, 0, 0.2323]]}}, "values": {"formation_energy_eV_per_atom": -1.736, "energy_above_hull_meV_per_atom": 0, "band_gap_eV": 1.66, "gap_is_direct": false, "least_direct_gap_eV": 2.86, "density_g_per_cm3": 7.09, "volume_Å3_per_atom": 25.37, "magnetic_order_without_4f_moments": "none", "formation_energy_with_spin_orbit_eV_per_atom": -1.7, "band_gap_with_spin_orbit_eV": 1.54, "least_direct_gap_with_spin_orbit_eV": 2.77, "dimensions_of_bonding": 3, "is_polar": false, "nearest_neighbours_Å": {"Ho–S": 2.73, "Tl–S": 3.21}, "neighbours": {"Tl": "6 S at 3.21 Å [TlS₆ octahedron, angles 76 to 104°]", "Ho": "6 S at 2.73 Å [HoS₆ octahedron, angles 87 to 93°]", "S": "3 Ho at 2.73 Å and 3 Tl at 3.21 Å"}, "shortest_distances_of_other_pairs_Å": {"Tl–Tl": 3.96, "Ho–Ho": 3.96}, "lowest_mixture_of_other_formulas": [{"formula": "Tl3HoS3", "space_group": "P2_1/m", "share_of_atoms": 0.583, "formation_energy_eV_per_atom": -1.179, "structure_is_from": "Alexandria"}, {"formula": "Ho2S3", "space_group": "Pnma", "share_of_atoms": 0.417, "formation_energy_eV_per_atom": -2.427, "structure_is_from": "the Materials Project"}], "energy_above_that_mixture_meV_per_atom": -37}, "notes_on_the_results": {"notes": ["The formation energy is relative to hcp Tl, hcp Ho (with weak ferromagnetic 5d moments in r²SCAN+rVV10; another order or stacking of that metal may lie slightly lower) and orthorhombic S₈.", "The relaxed crystal is itself among the listed phases, one from the Materials Project, and the Materials Project or the COD lists a sample in its space group.", "Formation energies here have false steps from one lanthanide to the next. The energy above the hull mostly cancels these steps. These calculations overstate the lanthanides' contraction. In our r²SCAN tests against measured cells, insulators' volumes were typically 2% too large with Pr or Nd and 1 to 2% too small with Dy to Tm, against 0.5% too large with Y, La or Lu.", "No moments survive from a start with parallel spins.", "The band gap is indirect, from the zone-boundary point k = (0, 0, 1.5) to the zone-boundary point k = (0, 0.5, 1). The least direct gap lies at the zone-boundary point k = (0.5, 0, 0.5). Here k is in the reciprocal axes of the conventional cell.", "In VASP's r²SCAN, the gap with spin–orbit coupling is 1.59 eV, against 1.71 eV without it. Its band edges weren't searched for again with spin–orbit coupling, so its gap with that may be too wide."]}, "run_times": {"relaxation_and_ground_state": ["The learned potential PET-OMat, first guess at the structure, which DFT may not use (4 atoms): 9 s on 4 vCPUs (AMD EPYC).", "Our DFT code, r²SCAN+rVV10 single point (4 atoms, 100 k-points, spin-polarised): 5 s on 4 vCPUs (AMD EPYC).", "Our DFT code, r²SCAN+rVV10 relaxation, 2 runs (4 atoms): 8 s (100 k-points, 5 steps) and 13 s (400 k-points, 7 steps) on 4 vCPUs (AMD EPYC).", "Our DFT code, r²SCAN+rVV10 single point with band energies, 3 runs (4 atoms, 100 k-points): from 5 s (bands at 19 k-points) to 7 s (bands at 80 k-points) on 4 vCPUs (AMD EPYC), summing to 18 s."]}}